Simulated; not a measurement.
{"formula": "CoNiSi4", "space_group": "R-3m", "property": "surface energy and work function", "of": {"face": "(1 0 -1 1)", "termination": "half a plane of Ni, with Si at 0.41 Å beneath it as cut"}, "method": {"name": "r²SCAN on a slab", "program": "dft", "known_error": "In our r²SCAN tests, work functions were 0.2 eV too low on average and up to 0.7 (37 faces of 16 crystals), and five elements' mean surface energies within 21% of measurement; compounds' are untested."}, "notes": ["The slab has no spin, so any moment that Co or Ni would take up at the face is left out.", "The surface stress is rough: in our test on one face of a metal, it went from 0.8 to 1.9 N/m with the mesh and the thickness.", "The cut leaves half of one plane on each side, and a face that ends in a whole plane can have very different values.", "The cut breaks 17.0 Ni–Si (2.32 to 2.35 Å), 17.0 Si–Si (2.62 to 2.67 Å) and 8.5 Co–Si (2.30 Å) bonds per nm², for the two new faces together.", "The slab is bare and stoichiometric. A learned potential (PET-OMat) chose its cut and starting positions, from which r²SCAN relaxed it. A reconstruction may have been missed, and no other thickness was tried."], "values": {"surface_energy_J_per_m2": 2.07, "work_function_eV": 4.55, "tensile_surface_stress_averaged_over_directions_N_per_m": 0.9, "outer_atoms_move_out_from_slab_middle_A": {"Ni": -0.21}}, "structure": {"cell": {"a": 3.772, "c": 18.473}, "sites": [["Co", "3a", 0, 0, 0], ["Ni", "3b", 0, 0, 0.5], ["Si", "6c", 0, 0, 0.1232], ["Si", "6c", 0, 0, 0.373]], "relaxed_in": "r²SCAN", "starting_structure": "a calculated one from the Materials Project", "slab": {"atoms": 60, "thickness_A": 16.1, "surface_cell": {"a": 6.53, "b": 7.54, "gamma": 73.2}}}, "ground_state": {"method": "r²SCAN", "program": "dft", "energy_above_hull_meV_per_atom": 0, "magnetic_order": "none"}, "notes_on_the_results": {"notes": ["Another cut of this face gives 2.08 J/m², as the mean of its two sides."]}, "run_times": {"this_property": ["The learned potential PET-OMat, first guess at the structure, which DFT may not use (6 atoms): 11 s on 4 vCPUs (AMD EPYC).", "The learned potential PET-OMat, screening and relaxations of candidate slabs, 3 runs (at most 112 atoms): from 25 s (1 face) to 2.6 min (13 faces) on 16 vCPUs, summing to 3.8 min.", "r²SCAN relaxation in a fixed cell, 4 runs (cell with vacuum): from 12 s (18 atoms, 100 k-points, 5 steps) to 68 s (60 atoms, 30 k-points, 5 steps) on 16 vCPUs (AMD EPYC), summing to 2.9 min.", "r²SCAN single point, 4 runs: from 18 s (6 atoms, 2,475 k-points) to 2.5 min (30 atoms, 135 k-points, cell with vacuum) on 4 vCPUs, summing to 4.5 min.", "r²SCAN single point, 4 runs: from 13 s (18 atoms, 225 k-points, cell with vacuum) to 1.8 min (60 atoms, 72 k-points, cell with vacuum) on 16 vCPUs (AMD EPYC), summing to 3.9 min.", "Together these used 3.1 vCPU-hours.", "These runs were for 4 cuts of its faces together."]}}